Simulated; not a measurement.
{"formula": "LiPd2Sn", "space_group": "Fm-3m", "property": "plasma frequency and Fermi velocity", "method": {"name": "r²SCAN", "program": "The DFT code and BoltzTraP2 26.3.1", "known_error": "In our tests on 28 metals, its plasma frequencies missed the measured ones by 13% in the median and were mostly too high, most of all in the magnets Fe and FeSn, at 1.7 and 2.6 times the measured."}, "notes": ["BoltzTraP2 interpolated the bands from 120 irreducible k-points. The sums over the Fermi surface are at 300 K, without spin–orbit coupling. The plasma frequency is Drude's, unscreened. All electrons are taken to have one mean free path λ, which isn't calculated. Correlations that make electrons heavier are left out."], "values": {"plasma_frequency_eV": 7.62, "rms_fermi_velocity_1e5_m_per_s": 9.65, "resistivity_times_mean_free_path_1e-16_ohm_m2": 8.29}, "structure": {"cell": {"a": 6.293}, "sites": [["Li", "4a", 0, 0, 0], ["Pd", "8c", 0.25, 0.25, 0.25], ["Sn", "4b", 0.5, 0.5, 0.5]], "relaxed_in": "r²SCAN", "starting_structure": "a measured one from the Crystallography Open Database"}, "ground_state": {"method": "r²SCAN", "program": "dft", "energy_above_hull_meV_per_atom": 0, "magnetic_order": "none"}, "run_times": {"this_property": ["r²SCAN single point with band energies, 3 runs (4 atoms, 9×9×9 k-mesh): from 4 s (bands at 56 k-points) to 7 s (bands at 320 k-points) on 4 vCPUs (AMD EPYC), summing to 16 s.", "BoltzTraP2, band interpolation and Boltzmann transport, 2 runs (4 atoms, 3 bands): 7 s (56 irreducible k-points) and 7 s (120 irreducible k-points) on 4 vCPUs (AMD EPYC).", "Together these used 2.0 vCPU-minutes."]}}